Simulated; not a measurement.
{"material": "LaGa₂ on BP(001)", "family": "metallic compounds on III–V and II–VI semiconductors", "design": {"semiconductor": "BP", "face": "(001)", "contact": "LaGa2"}, "name": "LaGa₂ on BP(001)", "semiconductor": "BP", "semiconductor_face": "(001)", "contact": "LaGa2", "contact_structure": "relaxed from COD 8101139", "contact_space_group": "P6/mmm", "spin": "none, so any magnetic order is left out", "terminating_element": null, "segregated_element": null, "method": "Periodic cells of alternating semiconductor and contact, each with two interfaces and its own orientation of the contact, which takes the strain. The learned potential PET-MAD chose each cell's endings and arrangement. Our DFT code then relaxed all but the semiconductor's middle in r²SCAN (PAW, 480 eV). A barrier joins r²SCAN's Fermi level to the bulk's HSE06 band edges through the electrostatic potential in that middle, with spin–orbit coupling in the valence edge. It and the interface energy are means of the cell's two interfaces. The interface energy is against the bulk semiconductor and the strained contact, whose strain energy is the learned potential's, at the chemical potentials given, and against the pure element for any added atoms. A relaxation has settled once its forces are under 0.12 eV/Å and the next step promises under 0.03 eV, or once they are under 0.35 eV/Å and two steps have gained under 0.03 eV.", "check_against_measurements": {"summary": "This method failed its comparison with measurements on such contacts. Against 47 published barriers of cleanly laid contacts on III–V crystals, nearly all pure metals and two on an antimony-covered face, it was 0.30 eV off (root mean square), and 0.19 eV too low on average. The difference between two contacts on one crystal was 0.22 eV off, which is worse than the 0.17 eV of predicting none, though the difference between two semiconductors under one metal did beat that. These compounds, the ordered alloys and interface energies are unchecked. So these values are this method's, and aren't known to be a real contact's.", "properties": {}}, "notes": ["every interface is clean and at 0 K; the search lets the outer 3 to 4 Å of each crystal mix, which for a reactive metal can take up most or all of the contact, as that may be only 11 Å thick", "the search is short and can miss the lowest arrangement, and the barriers have no image lowering or band bending", "the k-mesh is shifted to leave out the zone's centre, so states at a band's very edge aren't sampled; a negative barrier means that the Fermi level lies in the band, and its size is rough", "VASP supplied the band edges' small steps from the k-mesh to the true extrema, and the spin–orbit shift"], "caution": "Some of these results are doubtful; see the notes after them.", "electron_barrier_eV": 0.82, "hole_barrier_eV": 1.13, "hse06_band_gap_eV": 1.95, "interface_energy_J_per_m2": 0.5, "values_are": "means over the cells", "cells_without_a_result": 0, "barrier_standard_error_eV": 0.14, "barrier_standard_error_is": "from the 0.14 eV by which such a contact's cells usually scatter", "chemical_potentials_against_the_elements_eV": {"B": -0.48, "P": -0.48, "La": -1.23, "Ga": -0.62}, "cells": [{"contact_face": "(10-10)", "contact_strains_percent": [5.5, 0.9], "area_angstrom2": 41.1, "formula": "B40Ga16La10P45", "electron_barrier_eV": 0.82, "hole_barrier_eV": 1.13, "interface_energy_J_per_m2": 0.5, "rough_electron_barriers_at_the_semiconductors_upper_and_lower_faces_from_the_field_in_its_middle_eV": [0.93, 0.71], "k_mesh": [4, 4, 1], "largest_force_eV_per_angstrom": 0.085, "relaxation_settled": true, "thickest_mixed_layer_angstrom": 2.1, "contact_atoms": 26, "contact_atoms_over_3.6_angstrom_from_the_semiconductors": 17, "structure_from_the_learned_potential": {"lattice_angstrom": [[6.409, 0.0, 0.0], [0.0, 6.409, 0.0], [0.396, -0.298, 41.958]], "species": ["Ga", "Ga", "Ga", "P", "Ga", "La", "La", "P", "P", "P", "P", "B", "B", "B", "B", "P", "P", "P", "P", "B", "B", "B", "B", "P", "P", "P", "P", "B", "B", "B", "B", "P", "P", "P", "P", "B", "B", "B", "B", "P", "P", "P", "P", "B", "B", "B", "B", "P", "P", "P", "P", "B", "B", "B", "B", "P", "P", "P", "P", "B", "B", "B", "B", "P", "P", "P", "P", "B", "B", "B", "B", "P", "P", "P", "P", "B", "B", "B", "B", "P", "P", "P", "P", "B", "B", "B", "B", "P", "P", "P", "P", "La", "La", "Ga", "Ga", "Ga", "Ga", "La", "La", "Ga", "Ga", "Ga", "Ga", "La", "La", "Ga", "Ga", "Ga", "Ga", "La", "La"], "cartesian_positions_angstrom": [[3.0, 2.032, -17.402], [6.044, 5.114, -17.373], [1.441, 3.627, -16.121], [0.299, 1.346, -16.284], [4.424, 0.216, -16.064], [4.749, 3.314, -14.944], [1.642, 6.402, -14.186], [6.387, 4.371, -12.484], [6.387, 2.037, -12.488], [3.23, 2.042, -12.476], [3.237, 4.356, -12.463], [1.604, 4.709, -11.367], [1.602, 1.707, -11.367], [4.815, 1.702, -11.334], [4.816, 4.705, -11.325], [1.602, 6.413, -10.324], [4.81, 6.41, -10.316], [1.604, 3.207, -10.117], [4.812, 3.202, -10.096], [6.412, 6.41, -9.144], [3.205, 6.411, -9.146], [0.006, 3.205, -9.008], [3.204, 3.207, -9.01], [3.202, 1.577, -7.942], [0.005, 1.576, -7.94], [0.004, 4.834, -7.94], [3.202, 4.835, -7.941], [4.808, 1.584, -6.808], [4.807, 4.828, -6.808], [1.604, 1.582, -6.803], [1.604, 4.829, -6.802], [1.603, 0.001, -5.653], [1.603, 3.205, -5.685], [4.807, 0.001, -5.657], [4.808, 3.205, -5.687], [3.205, 3.205, -4.543], [3.205, 0.0, -4.526], [6.41, 3.205, -4.543], [6.409, 0.0, -4.527], [3.205, 4.807, -3.399], [3.205, 1.602, -3.399], [6.409, 4.807, -3.399], [6.409, 1.602, -3.399], [4.807, 1.602, -2.266], [4.807, 4.807, -2.266], [1.602, 1.602, -2.266], [1.602, 4.807, -2.266], [4.807, 3.205, -1.133], [4.807, 0.0, -1.133], [1.602, 3.205, -1.133], [1.602, 0.0, -1.133], [0.0, 0.0, 0.0], [0.0, 3.205, 0.0], [3.205, 0.0, 0.0], [3.205, 3.205, 0.0], [0.0, 1.602, 1.133], [0.0, 4.807, 1.133], [3.205, 1.602, 1.133], [3.205, 4.807, 1.133], [1.602, 4.807, 2.266], [1.602, 1.602, 2.266], [4.807, 4.807, 2.266], [4.807, 1.602, 2.266], [1.602, 0.0, 3.399], [1.602, 3.205, 3.399], [4.807, 0.0, 3.399], [4.807, 3.205, 3.399], [3.191, 3.205, 4.536], [3.19, 0.001, 4.535], [0.013, 3.205, 4.535], [0.014, -0.0, 4.535], [3.181, 4.808, 5.67], [3.182, 1.602, 5.67], [0.021, 4.807, 5.67], [0.02, 1.601, 5.67], [4.806, 4.808, 6.744], [4.806, 1.602, 6.745], [1.601, 4.806, 6.872], [1.601, 1.604, 6.871], [4.805, 3.205, 7.838], [4.805, 6.408, 7.843], [1.6, 6.409, 8.042], [1.6, 3.204, 8.05], [3.301, 3.205, 9.073], [6.308, 3.204, 9.072], [3.294, -0.002, 9.083], [6.314, -0.001, 9.086], [3.628, 4.802, 10.205], [3.625, 1.602, 10.203], [5.98, 1.607, 10.203], [5.977, 4.802, 10.208], [1.582, 6.407, 12.08], [4.8, 3.187, 12.487], [1.642, 3.244, 13.517], [4.9, 0.053, 13.594], [3.06, 1.458, 14.723], [6.398, 4.752, 14.762], [3.218, 4.818, 15.991], [0.037, 1.607, 16.026], [0.165, 4.944, 17.227], [3.35, 1.733, 17.192], [4.716, 6.298, 18.376], [1.535, 3.111, 18.413], [1.68, 0.029, 19.628], [4.862, 3.256, 19.63], [4.902, 0.084, 20.828], [1.845, 3.419, 20.86], [3.157, 1.532, 22.061], [6.434, 4.834, 22.066], [0.055, 1.702, 23.051], [3.325, 4.858, 23.333]]}, "structure_relaxed_in_r2scan": {"lattice_angstrom": [[6.409, 0.0, 0.0], [0.0, 6.409, 0.0], [0.406, -0.395, 42.094]], "species": ["Ga", "Ga", "Ga", "P", "Ga", "La", "La", "P", "P", "P", "P", "B", "B", "B", "B", "P", "P", "P", "P", "B", "B", "B", "B", "P", "P", "P", "P", "B", "B", "B", "B", "P", "P", "P", "P", "B", "B", "B", "B", "P", "P", "P", "P", "B", "B", "B", "B", "P", "P", "P", "P", "B", "B", "B", "B", "P", "P", "P", "P", "B", "B", "B", "B", "P", "P", "P", "P", "B", "B", "B", "B", "P", "P", "P", "P", "B", "B", "B", "B", "P", "P", "P", "P", "B", "B", "B", "B", "P", "P", "P", "P", "La", "La", "Ga", "Ga", "Ga", "Ga", "La", "La", "Ga", "Ga", "Ga", "Ga", "La", "La", "Ga", "Ga", "Ga", "Ga", "La", "La"], "cartesian_positions_angstrom": [[3.006, 2.123, -17.538], [5.898, 5.02, -17.54], [1.409, 3.66, -16.216], [0.324, 1.312, -16.341], [4.382, 0.218, -16.199], [4.706, 3.331, -15.05], [1.644, 6.396, -14.29], [6.389, 4.371, -12.503], [6.384, 2.037, -12.501], [3.223, 2.041, -12.482], [3.234, 4.356, -12.479], [1.602, 4.706, -11.379], [1.593, 1.712, -11.37], [4.811, 1.697, -11.345], [4.817, 4.697, -11.34], [1.606, 6.413, -10.327], [4.806, 6.402, -10.317], [1.605, 3.208, -10.126], [4.808, 3.197, -10.105], [6.412, 6.402, -9.154], [3.205, 6.408, -9.147], [0.007, 3.201, -9.018], [3.201, 3.203, -9.014], [3.204, 1.576, -7.942], [0.004, 1.573, -7.951], [0.0, 4.827, -7.947], [3.206, 4.829, -7.944], [4.812, 1.575, -6.811], [4.809, 4.827, -6.807], [1.6, 1.577, -6.81], [1.602, 4.829, -6.811], [1.604, -0.002, -5.658], [1.604, 3.203, -5.691], [4.806, -0.002, -5.654], [4.806, 3.2, -5.689], [3.204, 3.205, -4.545], [3.203, -0.0, -4.527], [6.411, 3.204, -4.547], [6.412, 0.0, -4.528], [3.205, 4.807, -3.399], [3.205, 1.602, -3.399], [6.409, 4.807, -3.399], [6.409, 1.602, -3.399], [4.807, 1.602, -2.266], [4.807, 4.807, -2.266], [1.602, 1.602, -2.266], [1.602, 4.807, -2.266], [4.807, 3.205, -1.133], [4.807, 0.0, -1.133], [1.602, 3.205, -1.133], [1.602, 0.0, -1.133], [0.0, 0.0, 0.0], [0.0, 3.205, 0.0], [3.205, 0.0, 0.0], [3.205, 3.205, 0.0], [0.0, 1.602, 1.133], [0.0, 4.807, 1.133], [3.205, 1.602, 1.133], [3.205, 4.807, 1.133], [1.602, 4.807, 2.266], [1.602, 1.602, 2.266], [4.807, 4.807, 2.266], [4.807, 1.602, 2.266], [1.602, 0.0, 3.399], [1.602, 3.205, 3.399], [4.807, 0.0, 3.399], [4.807, 3.205, 3.399], [3.19, 3.207, 4.536], [3.189, -0.0, 4.536], [0.015, 3.207, 4.537], [0.016, -0.002, 4.536], [3.182, 4.808, 5.674], [3.184, 1.603, 5.671], [0.021, 4.808, 5.677], [0.022, 1.602, 5.671], [4.805, 4.807, 6.748], [4.808, 1.604, 6.743], [1.604, 4.806, 6.877], [1.603, 1.606, 6.871], [4.807, 3.204, 7.85], [4.807, 6.411, 7.845], [1.603, 6.413, 8.042], [1.603, 3.204, 8.047], [3.301, 3.206, 9.086], [6.314, 3.206, 9.083], [3.305, -0.003, 9.09], [6.309, 0.0, 9.088], [3.622, 4.806, 10.223], [3.623, 1.602, 10.217], [5.995, 1.604, 10.214], [5.994, 4.808, 10.218], [1.599, 6.423, 12.238], [4.827, 3.195, 12.534], [1.602, 3.187, 13.596], [4.841, 0.015, 13.608], [3.178, 1.564, 14.808], [6.48, 4.854, 14.81], [3.212, 4.824, 15.979], [0.042, 1.598, 16.008], [-0.013, 4.778, 17.289], [3.2, 1.576, 17.29], [4.87, 6.451, 18.401], [1.649, 3.231, 18.398], [1.628, -0.012, 19.65], [4.806, 3.22, 19.664], [4.746, -0.068, 20.872], [1.669, 3.266, 20.873], [3.172, 1.577, 22.066], [6.478, 4.88, 22.068], [-0.007, 1.628, 23.148], [3.216, 4.818, 23.327]]}}], "notes_on_the_results": {"notes": ["in cell 1 the two interfaces together are rich in the semiconductor's anions, as the search could choose among a face's endings and add atoms; a real contact with fewer to draw on could have another barrier", "the chemical potentials given are in the middle of the range that the two crystals allow; the search could add or remove atoms at those, as if from a reservoir, and the interface energy includes what that gained; had the two crystals been their only source, with pure elements left over, the same cells would give about 1.5 J/m², or less if those elements reacted in turn", "in its cell the two crystals have mixed, so the interface isn't abrupt: the barrier there is that of the mixed layer found, and not of the contact's own crystal and face, and the interface energy includes the heat of that reaction, as far as this thin cell and short search let it go"]}, "run_times": ["structure search with the learned potential PET-MAD (111 atoms): 597 s on 16 vCPUs (AMD EPYC).", "r²SCAN relaxation in our DFT code (111 atoms): 77 s on 16 vCPUs (AMD EPYC).", "r²SCAN single point in our DFT code (111 atoms): 253 s on 16 vCPUs (Intel Xeon)."]}